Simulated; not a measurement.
{"formula": "MoAlB", "space_group": "Cmcm", "property": "core-level binding energy in X-ray photoemission", "of": {"line": "Al 2p3/2"}, "method": {"name": "HSE06 without the valence electrons' spin–orbit coupling, with a core electron lifted to the Fermi level on one atom in a supercell of 54 atoms, and the valence electrons relaxed (ΔSCF)", "program": "dft", "known_error": "In our tests without moments, this calculation in HSE06 missed 25 measured lines of B to Ti by 0.45 eV on average, mostly on the low side."}, "notes": ["The energies are the calculation's own, with no measured line to set their scale. In the supercell, the DFT code's search for a lower state of the electrons was off. Satellites, vibrations and surfaces are left out."], "values": {"binding_energy_from_the_fermi_level_eV": 72.77, "counted_from": "the Fermi level"}, "structure": {"cell": {"a": 3.203, "b": 13.976, "c": 3.098}, "sites": [["Mo", "4c", 0, 0.0893, 0.25], ["Al", "4c", 0, 0.3014, 0.25], ["B", "4c", 0, 0.4664, 0.25]], "relaxed_in": "r²SCAN", "starting_structure": "a measured one from the Crystallography Open Database"}, "ground_state": {"method": "r²SCAN", "program": "dft", "energy_above_hull_meV_per_atom": 0, "magnetic_order": "none"}, "notes_on_the_results": {"notes": ["The same calculation in plain r²SCAN gives 74.28 eV. Part of that difference is the core's own, and alike in all of the element's crystals."]}, "run_times": {"this_property": ["HSE06 single point (6 atoms, 432 k-points): 11 s on 16 vCPUs (AMD EPYC).", "HSE06 ΔSCF core-level binding energy from a ground state and a spin-polarised core-hole run (54 atoms, 48 k-points): 22 min on 32 vCPUs (AMD EPYC).", "r²SCAN single point (6 atoms, 432 k-points): 4 s on 4 vCPUs (AMD EPYC).", "r²SCAN ΔSCF core-level binding energy from a ground state and a spin-polarised core-hole run (54 atoms, 48 k-points): 89 s on 16 vCPUs (AMD EPYC).", "Together these used 12 vCPU-hours."]}}